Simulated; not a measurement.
{"formula": "Zr2TiIr9", "space_group": "P4/mmm", "property": "Mössbauer parameters", "of": {"nucleus": "193Ir"}, "method": {"name": "r²SCAN", "program": "dft", "known_error": "These runs use's own PAW data, which differ from the ground state's."}, "notes": ["Spin–orbit coupling is left out, which can move the gradients at and beside Ir. In our tests it moved some heavy elements' by next to nothing, and Bi's in Bi₂Se₃ by over half."], "caution": "Some of these results are doubtful; see the notes after them.", "structure": {"cell": {"a": 3.923, "c": 11.754}, "sites": [["Zr", "2g", 0, 0, 0.3306], ["Ti", "1a", 0, 0, 0], ["Ir", "1c", 0.5, 0.5, 0], ["Ir", "2e", 0, 0.5, 0.5], ["Ir", "2h", 0.5, 0.5, 0.3308], ["Ir", "4i", 0, 0.5, 0.1593]], "relaxed_in": "r²SCAN", "starting_structure": "a calculated one from the Alexandria database"}, "values": {"sites": {"Ir1": {"isomer_shift_mm_per_s": 0.68, "quadrupole_splitting_mm_per_s": -0.08, "Vzz_1e21_V_per_m2": -0.52, "asymmetry": 0, "Vzz_axis": "along c"}, "Ir2": {"isomer_shift_mm_per_s": 0.65, "quadrupole_splitting_mm_per_s": -0.65, "Vzz_1e21_V_per_m2": -4.23, "asymmetry": 0.03, "Vzz_axis": "at right angles to c"}, "Ir3": {"isomer_shift_mm_per_s": 0.67, "quadrupole_splitting_mm_per_s": -0.93, "Vzz_1e21_V_per_m2": -6.01, "asymmetry": 0, "Vzz_axis": "along c"}, "Ir4": {"isomer_shift_mm_per_s": 0.66, "quadrupole_splitting_mm_per_s": -0.69, "Vzz_1e21_V_per_m2": -4.44, "asymmetry": 0.09, "Vzz_axis": "at right angles to c"}}, "mean_isomer_shift_mm_per_s": 0.66}, "ground_state": {"method": "r²SCAN", "program": "dft", "energy_above_hull_meV_per_atom": 7, "magnetic_order": "none"}, "notes_on_the_results": {"notes": ["The parameters are for atoms at rest. Velocities are for the γ ray of 73 keV. The splitting has the sign of eQVzz, for the ground level's tabulated quadrupole moment Q of +751 mb (Stone, IAEA, INDC(NDS)-0833, 2021). A site's number counts its element's sites in the structure's order.", "At Ir1, a coarser mesh of k-points changes the quadrupole splitting by 0.01 mm/s.", "At Ir2, a coarser mesh of k-points changes the quadrupole splitting by 0.10 mm/s.", "At Ir3, a coarser mesh of k-points changes the quadrupole splitting by 0.08 mm/s.", "At Ir4, a coarser mesh of k-points changes the quadrupole splitting by 0.11 mm/s.", "By Löwdin's projections in the DFT code, Ir2's d orbitals hold 7.93 electrons, and dxy + dx²−y² − (dxz + dyz)/2 − dz² is +0.08, with z along the axis of Vzz; Ir3's d orbitals hold 7.94 electrons, and dxy + dx²−y² − (dxz + dyz)/2 − dz² is +0.09, with z along the axis of Vzz; Ir4's d orbitals hold 7.92 electrons, and dxy + dx²−y² − (dxz + dyz)/2 − dz² is +0.09, with z along the axis of Vzz. These counts move charge from anions to cations, so they compare only between sites with like neighbours, and to about 0.03 electron. A positive imbalance makes Vzz more positive, but uneven p orbitals, which aren't counted, often outweigh it.", "The isomer shift is against Ir metal, from the density at the nucleus by a straight line that is fitted to the measured shifts of 7 sites. So few sites make the known error itself unsure, and five of them are complex ions, which we calculated in salts of our own choice."]}, "run_times": {"this_property": ["r²SCAN single point with electric field gradients (12 atoms, 1,014 k-points): 58 s on 4 vCPUs (Intel Xeon).", "r²SCAN single point with electric field gradients on a coarser k-mesh as a check (12 atoms, 486 k-points): 29 s on 4 vCPUs (Intel Xeon).", "r²SCAN single point (12 atoms, 486 k-points): 74 s on 4 vCPUs (Intel Xeon).", "Together these used 11 vCPU-minutes."]}}